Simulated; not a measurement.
{"formula": "Ag6GaAl5", "space_group": "C2/m", "property": "optical response and colour of a metal", "method": {"name": "r²SCAN", "program": "dft", "known_error": "In our tests on 21 metals, its reflectance near 633 nm missed the measured one by 4 percentage points in the median, but by 19 to 28 in copper, TiN and AuAl₂, and in an earlier test by 38 in VN."}, "notes": ["The spectrum is that of independent particles, without local fields or spin–orbit coupling. The free electrons' damping isn't calculated, but taken as 0.1 eV. The transitions between bands are smeared by 0.1 eV, and their lifetimes, which would smooth peaks and dips, are left out.", "A reflectance is a flat surface's at normal incidence, and the colour is that of its mirror reflection in daylight. They and ε are means over polarisations. The film is free-standing and has that mean ε, and the sunlight is AM1.5G. The sphere is far smaller than the wavelength, and a value for a range is a mean over photon energy.", "r²SCAN puts the filled d bands of Ag too high, so any transitions from them begin too low, in a true metal by some tenths of an eV.", "The lowest plasmon is taken as the first energy at which ε₁ rises through zero with an ε₂ under 2, or under 5 if that zero is sharp. The strongest peak of energy loss can lie far higher. Over 8 eV ε₁ often grazes zero, so the plasmon can be many eV wide, and another zero could have counted. Its energy hasn't been tested against measurement."], "structure": {"cell": {"a": 9.118, "b": 8.657, "c": 5.132, "beta": 101.87}, "sites": [["Ag", "4i", 0.2527, 0, 0.7452], ["Ag", "8j", 0.2463, 0.3323, 0.75], ["Ga", "2a", 0, 0, 0], ["Al", "2d", 0, 0.5, 0.5], ["Al", "4g", 0, 0.3326, 0], ["Al", "4h", 0, 0.1652, 0.5]], "relaxed_in": "r²SCAN", "starting_structure": "a calculated one from the Alexandria database"}, "values": {"unscreened_plasma_energy_of_free_electrons_eV": 7.33, "least_unscreened_plasma_energy_over_polarisations_eV": 6.38, "polarisation_of_plasmon_and_onset": "in the direction in which the crystal conducts best", "lowest_plasmon_eV": 10.91, "interband_onset_eV": null, "reflectance_percent": {"450 nm": 73, "550 nm": 75, "633 nm": 76, "650 nm": 76}, "permittivity_at_633_nm": {"ε1": -17, "ε2": 19}, "interband_ε2": {"0.5 eV": 99, "0.75 eV": 55, "1 eV": 35, "1.25 eV": 24, "1.5 eV": 18, "2 eV": 18, "3 eV": 10, "5 eV": 3.6}, "plasmonic_quality_−ε1/ε2_at_633_nm": 0.88, "colour_CIELAB": {"L*": 89, "a*": 1, "b*": 1, "C*": 1}, "sunlight_absorbed_by_an_opaque_piece_percent": 21, "daylight_through_a_10_nm_film_percent": 20, "width_of_hyperbolic_range_eV": 0.0, "absorption_of_a_small_sphere_in_water_um2_per_um3": {"400 to 700 nm": 10, "700 to 1350 nm": 2.9}, "mean_interband_ε2_from_800_to_2500_nm": 41}, "ground_state": {"method": "r²SCAN", "program": "dft", "energy_above_hull_meV_per_atom": 41, "magnetic_order": "none"}, "notes_on_the_results": {"notes": ["The free electrons' plasma energy is 7.33 eV (8.1 at 5° from c, 7.4 along b and 6.4 nearly perpendicular to the bc plane). The plasmon is given for light polarised in the direction in which the crystal conducts best. With the transitions between bands, the lowest plasmon lies at 10.91 eV, where that polarisation's ε₁ rises through zero and ε₂, with the free electrons' part, is 1.6.", "For light polarised in the direction in which the crystal conducts best, the ε₂ of the transitions between bands is already over 1 at 0.3 eV, the lowest energy that is looked at, so no onset is given. A clear window, in which it stays under 1 just above the plasmon, is looked for only where the plasmon lies under 5 eV.", "At 633 nm, by axis, ε is −26 + 13i along c, −25 + 15i along b and −0.20 + 31i perpendicular to the bc plane. Depending on the polarisation, the reflectance runs from 60 to 85%, a contrast of 25 points.", "The absorption of a small sphere of it in water has no strong, clear peak between 0.5 and 5 eV, but rises to 144 μm² per μm³ by 5 eV. The sphere's plasmon needs ε₁ near −3.5 and a small ε₂.", "From 1.52 eV to 1.95 eV, ε₁ is negative for one polarisation and positive for another. But to count as hyperbolic it has to be larger in size than ε₂ in both, and no such range is 0.05 eV wide. Within that stretch it comes nearest at 1.64 eV, where ε is −38 + 17i along c and 6.6 + 22i perpendicular to the bc plane."]}, "run_times": {"this_property": ["r²SCAN single point with independent-particle optics (12 atoms, 324 k-points, 133 bands, k·p interpolation between the k-points): 65 s on 16 vCPUs (AMD EPYC)."]}}